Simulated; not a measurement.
{"formula": "BaSrAu", "space_group": "P3m1", "property": "Mössbauer parameters", "of": {"nucleus": "197Au"}, "method": {"name": "r²SCAN+rVV10", "program": "dft", "known_error": "Those of linear gold(I) were 11 to 38% too small, and those of square-planar gold(III) up to 1.9 mm/s off, most of all where the measured one is near zero. These runs use the DFT code's usual PAW data, as the ground state did."}, "notes": ["The hyperfine field rests on the calculated magnetic order, leaves out its orbital and dipolar parts, which can be as large, and isn't given as a value. It has hardly been tested at this nucleus, and may be several times off.", "Spin–orbit coupling is left out, which can move the gradients at and beside Au. In our tests it moved some heavy elements' by next to nothing, and Bi's in Bi₂Se₃ by over half.", "The gradients are those of the magnetic state, whose order, uneven filling of the orbitals or slight distortion can give a site a gradient or an asymmetry that the structure's symmetry forbids.", "The line was fitted to shifts from −1.47 to +2.45 mm/s, so one outside that range may be further off."], "caution": "The crystal's structure or ground state is in some doubt; see the notes after the results.", "structure": {"cell": {"a": 4.595, "c": 7.372}, "sites": [["Ba", "1a", 0, 0, 0], ["Sr", "1b", "1/3", "2/3", 0.4739], ["Au", "1c", "2/3", "1/3", 0.2497]], "relaxed_in": "r²SCAN+rVV10", "starting_structure": "a calculated one from the Alexandria database"}, "values": {"sites": {"Au": {"isomer_shift_mm_per_s": null, "quadrupole_splitting_mm_per_s": 0.23, "Vzz_1e21_V_per_m2": 2.17, "asymmetry": 0, "Vzz_axis": "along c", "contact_hyperfine_field_T": null}}}, "ground_state": {"method": "r²SCAN+rVV10", "program": "dft", "energy_above_hull_meV_per_atom": 51, "magnetic_order": "ferromagnetic", "kind_of_order_is_decided_in_this_method": false}, "notes_on_the_results": {"notes": ["The parameters are for atoms at rest. Velocities are for the γ ray of 77.3 keV. The splitting has the sign of eQVzz, for the ground level's tabulated quadrupole moment Q of +547 mb (Stone, IAEA, INDC(NDS)-0833, 2021).", "At Au the isomer shift comes out as +8.81 mm/s.", "At Au the calculation gives a contact hyperfine field of −2.5 T, counted as positive along the crystal's net spin moment.", "By Löwdin's projections in the DFT code, Au's d orbitals hold 9.69 electrons, and dxy + dx²−y² − (dxz + dyz)/2 − dz² is −0.01, with z along the axis of Vzz. These counts move charge from anions to cations, so they compare only between sites with like neighbours, and to about 0.03 electron. A positive imbalance makes Vzz more positive, but uneven p orbitals, which aren't counted, often outweigh it.", "The isomer shift is against a source in Pt, from the density at the nucleus by a straight line that is fitted to the measured shifts of 12 sites. It misses those by nearly a fifth of their range, so the shift isn't given as a value.", "The remaining notes are on the crystal's structure and ground state.", "Another structure of this formula, one built by analogy with a form of SrCaAu, in space group Pbca, lies 40 meV per atom below the crystal.", "The magnetic order is undecided, since no order with opposed spins was tried. DFT often gives a metal weak moments that the real one lacks, so this one's may not be real."]}, "run_times": {"this_property": ["r²SCAN+rVV10 single point with electric field gradients (3 atoms, 8,820 k-points, spin-polarised): 4.9 min on 16 vCPUs (Intel Xeon).", "r²SCAN+rVV10 single point with electric field gradients on a coarser k-mesh as a check (3 atoms, 3,564 k-points, spin-polarised): 5.9 min on 4 vCPUs (Intel Xeon).", "r²SCAN+rVV10 single point (3 atoms, 1,944 k-points, spin-polarised): 82 s on 16 vCPUs (Intel Xeon).", "Together these used 2.1 vCPU-hours."]}}